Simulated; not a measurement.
{"step": "acac* + NH3* → Hacac* + NH2*", "abbreviations": {"Hacac": "acetylacetone (enol), C5H8O2", "acac": "acetylacetonate, C5H7O2"}, "face": "Mo(321)", "about": "Part of a network of reactions for the thermal atomic layer deposition of Mo on itself. The slab was cut from the crystal at rev-vdW-DF2's lattice (a = 3.149 Å), and is 8.2 Å thick, with its lowest 45% of atoms held. It has narrow (110) terraces, between close-packed steps. In rev-vdW-DF2's tests of this slab with Cl, CO and an adatom, a finer k-mesh than the energies' moved an energy of adsorption by up to 0.02 eV (0.9%), a wider cell (where the site was the same) by 0.010 eV (0.5%), and more held layers by 0.007 eV (0.4%), where the percentages are of those energies' mean size.", "method": "Plane-wave PAW DFT in our DFT code. rev-vdW-DF2 made the structures and vibrations, from starts that learned potentials proposed, and r²SCAN+rVV10, optB88-vdW and RPBE are single points on those structures. optB88-vdW is close kin to rev-vdW-DF2, so their agreement shows little, and RPBE has no dispersion, so it binds large fragments too weakly. A star marks what is adsorbed. Each fragment is alone in its cell on a clean face, where a film that grows is crowded and rough. Energies are electronic, with no zero-point energy unless they say so. The slab is Mo66, with its lowest 30 atoms held, in a cell of 1.11 nm² by 25 Å, with a dipole correction. Its k-mesh is 2×2 shifted for structures and 3×3 for energies, which are extrapolated from a Gaussian smearing of 0.2 eV. Each energy had a search for lower electronic states. rev-vdW-DF2's also tested for a magnet, and the other methods have spin only where it found one. Wavenumbers are with the slab held still, so by the reduced mass the stretch of a bond to one of its atoms is too low, by up to about half where that atom is much the lighter. Reactants and products are each at their lowest found, and apart, from runs that aren't among those timed here. Atoms count as bonded within 1.22 times the sum of their covalent radii plus 0.1 Å, and hollows of different stacking aren't told apart.", "search": "The learned potential PET-MAD began 18 scans and 40 guesses with the bonds half made, and refined the lowest, which it also tried at 24 other places. Another learned potential climbed from 32 copies of the lowest tops. DFT tried 3 of the lowest paths, and a lower one may exist. Moves between sites and conformers are taken to be faster than the step. One calculator jumped between all these structures, which is the likely cause of any warning on its trajectory's energy.", "known_errors": ["Against 15 barriers of small molecules on Ru, Rh, Ir and NiAl, derived from measurements (three are those of functionals that match molecular beams, one of them RPBE), the mean absolute error was 0.41 eV (46% of the mean size) in rev-vdW-DF2, 0.50 (55%) in r²SCAN+rVV10, 0.35 (39%) in optB88-vdW and 0.16 (18%) in RPBE. On average rev-vdW-DF2 put the 7 from the gas 0.56 eV (77%) too low, the 5 splittings on the surface 0.29 eV (31%) too low and the 3 recombinations 0.28 eV (22%) too high. In rev-vdW-DF2, 29 differences between them of over 0.2 eV (0.87 on average) were 58% off, and 86% had the right sign. So rev-vdW-DF2 missed our pass mark (0.2 eV and 25%, with differences under 50% off and 85% right in sign). RPBE met it. Trends between faces are barely tested. No measured case had a halogen, a precursor or a large ligand, or was on Mo or a silicide.", "A random 162 steps were searched again on PET-MAD alone, about three times as hard and from another seed. In rev-vdW-DF2 its top was over 0.1 eV lower (about 14% of a typical barrier) in 24, and that much higher in 11. Only 10 of the lower ones were converged saddles that lead to the products, and those were at most 0.5 eV lower.", "As a test of the program alone, VASP made r²SCAN+rVV10 single points on the same structures for 1099 steps of smaller fragments without spin. Its barriers differed from our DFT code's by a mean 0.004 eV (0.6% of their mean size), and by at most 0.03."], "outcome": "The top is a saddle that was converged on DFT's forces, with a negative curvature along its mode. DFT relaxations from its two sides gave the structures before and after it. Those could stop at 0.05 eV/Å, so either may be a shelf and no true minimum.", "top_above_the_reactants_eV": {"rev-vdW-DF2": 0.89, "r²SCAN+rVV10": 0.88, "optB88-vdW": 0.89, "RPBE": 1.07, "range": "0.19 eV, 20% of their mean size (0.01 eV without RPBE)"}, "reaction_energy_eV": {"rev-vdW-DF2": -0.03, "r²SCAN+rVV10": -0.1, "optB88-vdW": -0.08, "RPBE": -0.22, "range": "0.19 eV, 177% of their mean size (0.07 eV without RPBE)", "signs": "too near zero to tell"}, "rates": {"about": "By transition-state theory, at kT/h over the highest in free energy of the top and the two sides, with no tunnelling, diffusion or count of equivalent paths. Where two fragments meet, a constant is per site, and is to be multiplied by both coverages. The adsorbate's atoms vibrate harmonically on a rigid slab, with imaginary modes and those under 50 cm⁻¹ raised to that, which understates the entropy of what is loosely bound.", "°C": [200, 300, 400], "forward": {"rev-vdW-DF2_zero_point_change_to_the_top_eV": -0.12, "rev-vdW-DF2_prefactor_over_the_top_at_300_°C_per_s": "4.5e+11", "log10_rate_constant_per_s": {"rev-vdW-DF2": [3.5, 4.9, 5.9], "r²SCAN+rVV10": [3.6, 5.0, 6.0], "optB88-vdW": [3.4, 4.8, 5.9], "RPBE": [1.5, 3.3, 4.5], "range": [2.1, 1.7, 1.5], "range_without_RPBE": [0.2, 0.2, 0.1]}}, "backward": {"rev-vdW-DF2_zero_point_change_to_the_top_eV": -0.14, "rev-vdW-DF2_prefactor_over_the_top_at_300_°C_per_s": "1.1e+12", "log10_rate_constant_per_s": {"rev-vdW-DF2": [3.8, 5.2, 6.3], "r²SCAN+rVV10": [3.1, 4.7, 5.8], "optB88-vdW": [3.2, 4.7, 5.8], "RPBE": [-0.3, 1.9, 3.4], "range": [4.1, 3.3, 2.9], "range_without_RPBE": [0.7, 0.5, 0.5]}}}, "in_rev-vdW-DF2": {"apart": {"acac*": "C to 1 Mo; O to 2 Mo (×2); C to 2 Mo (×2)", "NH3*": "N to 1 Mo", "Hacac*": "C to 1 Mo (×2); O to 2 Mo; C to 2 Mo; O to 1 Mo", "NH2*": "N to 2 Mo"}, "along_the_path": {"before": {"eV_against_the_top_on_the_structures_mesh": -0.6, "parting_N15–H18_Å": 1.03, "forming_O6–H18_Å": 2.2, "bonded": "C to 2 Mo (×2); O to 2 Mo (×2); C to 1 Mo; N to 2 Mo"}, "top": {"eV_against_the_top_on_the_structures_mesh": 0.0, "parting_N15–H18_Å": 1.39, "forming_O6–H18_Å": 1.21, "bonded": "C to 1 Mo (×2); O to 2 Mo (×2); C to 2 Mo; N to 2 Mo; H to 1 Mo"}, "after": {"eV_against_the_top_on_the_structures_mesh": -0.51, "parting_N15–H18_Å": 3.23, "forming_O6–H18_Å": 0.98, "bonded": "C to 1 Mo (×3); O to 2 Mo (×2); N to 2 Mo"}}, "at_the_top": {"bonds_to_the_slab_Å": {"C5–Mo(s)": [2.26], "O6–Mo(s)": [2.23, 2.42], "C7–Mo(s)": [2.45, 2.59], "C9–Mo(s)": [2.29], "O14–Mo(s)": [2.14, 2.16], "N15–Mo(s)": [2.27, 2.37], "H18–Mo(s)": [2.12]}, "own_bonds_Å": {"C1–C5": 1.52, "C5–O6": 1.46, "C5–C7": 1.48, "C7–C9": 1.46, "C9–C10": 1.51, "C9–O14": 1.41, "O6–H18": 1.21}, "bader_charge_e": -1.77, "bader_charges_e": {"C1": 0.03, "C5": 0.17, "O6": -1.07, "C7": -0.22, "C9": 0.31, "C10": 0.03, "O14": -1.09, "N15": -1.23}, "work_function_eV": {"clean": 4.45, "with_it": 3.76}, "d_band_centre_of_the_bonded_atoms_when_clean_eV": -0.17, "largest_move_of_a_slab_atom_Å": 0.18, "wavenumbers_cm-1": "1189i 101 109 129 146 172 193 206 233 249 279 294 319 365 392 402 427 476 527 535 559 636 675 721 745 768 831 899 980 1003 1014 1028 1100 1154 1224 1342 1345 1363 1406 1413 1426 1430 1451 1480 1550 2886 2889 2944 2964 3007 3011 3029 3335 3419", "structure_Å": "C1 0.00 0.00 2.53; H2 -0.57 0.93 2.38; H3 0.34 -0.05 3.58; H4 -0.70 -0.83 2.35; C5 1.17 -0.11 1.58; O6 2.19 0.90 1.84; C7 1.72 -1.48 1.46; H8 0.98 -2.24 1.73; C9 3.08 -2.01 1.56; C10 3.29 -3.22 2.44; H11 4.25 -3.71 2.21; H12 2.48 -3.95 2.30; H13 3.31 -2.90 3.50; O14 4.18 -1.12 1.56; N15 0.97 3.13 1.94; H16 0.18 2.95 2.57; H17 1.50 3.92 2.31; H18 1.66 1.95 2.15; Mo(s) 0.76 -0.31 -0.64; Mo(s) 1.72 2.13 0.04; Mo(s) 3.73 0.34 0.06; Mo(s) 2.66 -2.21 -0.69; Mo(s) 5.61 -1.72 0.06; Mo(s) -0.26 3.94 0.08"}}, "run_times": ["a search for a fragment's poses with the learned potential PET-MAD (80 atoms): 664 s on 16 vCPUs (Intel Xeon).", "a search for a step's saddles with the learned potential PET-MAD (84 atoms): 2,684 s on 16 vCPUs (Intel Xeon).", "rev-vdW-DF2 search for a saddle and its ends in our DFT code, with the learned potential PET-MAD choosing the steps, 2 runs (84 atoms): 624 to 1,889 s each on 16 vCPUs (Intel Xeon).", "rev-vdW-DF2 relaxation of a slab in our DFT code (66 atoms): 29 s on 16 vCPUs (AMD EPYC).", "rev-vdW-DF2 single point on a slab in our DFT code, with a search for lower electronic states, 3 runs (66 to 84 atoms): 16 to 329 s each on 16 vCPUs (AMD EPYC).", "r²SCAN+rVV10 single point on a slab in our DFT code, with a search for lower electronic states, 2 runs (66 to 84 atoms): 117 to 253 s each on 16 vCPUs (AMD EPYC).", "optB88-vdW single point on a slab in our DFT code, with a search for lower electronic states, 2 runs (66 to 84 atoms): 36 to 77 s each on 16 vCPUs (AMD EPYC).", "RPBE single point on a slab in our DFT code, with a search for lower electronic states, 2 runs (66 to 84 atoms): 34 to 212 s each on 16 vCPUs (AMD EPYC, Intel Xeon).", "searches for saddles and their ends with a learned potential, and not DFT (84 atoms): 18 s on one shared H100.", "rev-vdW-DF2 force constants of an adsorbate by finite differences in our DFT code, 3 runs (84 atoms): 699 to 1,882 s each on 16 vCPUs (AMD EPYC, Intel Xeon)."]}